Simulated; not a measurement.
{"formula": "InIrO4", "space_group": "P2/c", "property": "altermagnetism and spin splitting", "method": {"name": "r²SCAN", "program": "dft", "known_error": "Its classing of a given order agreed with a second analysis for all 137 antiferromagnets in our tests, so it is as sure as the calculated order and structure."}, "notes": ["These values belong to the calculated collinear order, which may well not be the real one, and another order would have others.", "The values leave out spin–orbit coupling.", "The remaining notes are on the crystal's structure and ground state.", "Without a U, r²SCAN can turn an insulating oxide or halide with moments into a metal.", "The magnetic orders were compared without spin–orbit coupling, which is strong on Ir, and can change which is lowest.", "r²SCAN can give a metal moments that are too large, or that the real one lacks, and can choose the wrong order."], "caution": "The crystal's structure or ground state is in some doubt; see the notes after the results.", "structure": {"cell": {"a": 4.616, "b": 5.768, "c": 5.313, "beta": 92.75}, "sites": [["In", "2e", 0, 0.1615, 0.25], ["Ir", "2f", 0.5, 0.6448, 0.25], ["O", "4g", 0.2467, 0.1269, 0.596], ["O", "4g", 0.2839, 0.3967, 0.0607]], "relaxed_in": "r²SCAN", "starting_structure": "a calculated one from the Open Quantum Materials Database"}, "values": {"is_altermagnet": false, "largest_spin_moment_within_a_sphere_μB": 0.7}, "ground_state": {"method": "r²SCAN", "program": "dft", "energy_above_hull_meV_per_atom": 81, "magnetic_order": "antiferromagnetic"}, "notes_on_the_results": {"notes": ["In the calculated order, spins are parallel out to 3.14 Å, and opposed in all of the Ir–Ir pairs at 4.62 Å and in all at 4.88 Å. The real crystal's pattern can be another.", "It isn't an altermagnet, since a translation takes one spin's atoms to the other's, which makes the two spins' bands the same at every k-point. None of the orders that were searched is one.", "The remaining notes are on the crystal's structure and ground state.", "Another structure of this formula, one from OQMD in space group P2_1/c, lies 56 meV per atom below the crystal.", "By the formula's charges, its Ir has four 5d electrons, and in an octahedron spin–orbit coupling usually leaves such an ion with no moment (J = 0). So the real crystal may well have no moments on Ir, and no order of them. In our tests K₂OsBr₆ and Ba₂YIrO₆ kept their moments even with the coupling, though both are really non-magnetic (Warzanowski et al., doi:10.1103/PhysRevB.108.125120, 2023; and Hammerath et al., arXiv:1707.06027, 2017)."]}}